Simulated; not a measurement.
{"formula": "CsHIBr", "space_group": "Pm", "property": "refractive index and optical absorption", "method": {"name": "r²SCAN+rVV10 by independent particles, moved to HSE06's gap, without excitons, local fields, phonons or spin–orbit coupling", "program": "dft", "known_error": "In our tests on 54 crystals with direct gaps over 1.2 eV, it missed the refractive index measured below the gap by 3% on average, while Abbe numbers were about a quarter too high, and absorption near the edge was often only half the measured."}, "notes": ["If p, d or f levels of I form a band edge, spin–orbit coupling mixes them, which can shrink the spread between polarisations.", "The onsets rest on HSE06's gap, which is too narrow in such halides, and leave out excitons, which lower a real edge and so take back part of that error. In our tests on five, that gap lay from 1.5 eV under the measured edge of absorption to 0.3 above it.", "The remaining notes are on the crystal's structure and ground state.", "The gap of a halide in r²SCAN+rVV10 is typically 25 to 35% too narrow, by our tests.", "With spin–orbit coupling a gap in r²SCAN+rVV10 is usually too narrow, so it needn't be nearer the real one than the gap without."], "caution": "Some of these results are doubtful; see the notes after them.", "structure": {"cell": {"a": 5.638, "b": 4.89, "c": 6.038, "beta": 100.1}, "sites": [["Cs", "1a", 0, 0, 0], ["H", "1b", 0.3057, 0.5, 0.7524], ["I", "1b", 0.0186, 0.5, 0.4998], ["Br", "1b", 0.5005, 0.5, 0.984]], "relaxed_in": "r²SCAN+rVV10", "starting_structure": "a calculated one from the Alexandria database"}, "values": {"refractive_index_at_long_wavelengths": 1.73, "electronic_permittivity": 2.99, "refractive_index_at_589_nm": 1.77, "refractive_index_at_589_nm_by_polarisation": {"at 36° from a": 1.63, "along b": 1.65, "at 46° from c": 2.01}, "birefringence_at_long_wavelengths": 0.324, "birefringence_at_589_nm": 0.372, "abbe_number": 23, "onset_of_direct_absorption_at_1_per_μm_eV": 5.04, "onset_above_band_gap_eV": 0.09, "onset_of_direct_absorption_at_10_per_μm_eV": 5.16, "direct_absorption_at_589_nm_per_μm": 0, "efficiency_of_an_ideal_solar_cell_0.5_μm_thick_by_direct_absorption_percent": 0.0}, "ground_state": {"method": "r²SCAN+rVV10", "program": "dft", "energy_above_hull_meV_per_atom": 53, "magnetic_order": "none"}, "notes_on_the_results": {"notes": ["Every transition is moved up by 0.52 eV, which makes the least direct gap 5.01 eV, as in HSE06. The band gap in HSE06 is 4.95 eV, and without phonons nothing is absorbed between the two.", "The transition across r²SCAN+rVV10's least direct gap, at Γ, is allowed: its Kane energy 2|p|²/m is 4.31 eV, as a mean over polarisations. That is summed over the 2 transitions within about 0.03 eV of the lowest.", "Some polarisation reaches 1 per μm at 5.01 eV, and at 5.27 eV all of them do, a spread of 0.26 eV. The first polarisation lies at 48° from a and the last at 37° from a, 85° apart.", "Up to 12 eV, the mean ε₂, smoothed by 0.1 eV, has peaks of 5.1 at 5.4 eV and 4.2 at 7.9 eV.", "Spin–orbit coupling, which is left out, narrows the least direct gap by 0.24 eV, and may move the onsets by as much."]}, "run_times": {"this_property": ["HSE06 single point with band energies (4 atoms, 36 k-points, bands at 5 k-points): 8 s on 16 vCPUs (Intel Xeon).", "r²SCAN+rVV10 single point with independent-particle optics (4 atoms, 120 k-points, 60-point k-mesh for the optics, 45 bands, k·p interpolation between the k-points): 56 s on 4 vCPUs (Intel Xeon).", "r²SCAN+rVV10 single point with independent-particle optics (4 atoms, 120 k-points, 1 k-point for the optics, 14 empty bands): 22 s on 4 vCPUs (Intel Xeon).", "Together these used 7.3 vCPU-minutes."]}}